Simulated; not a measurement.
{"formula": "HfZrCo2", "space_group": "Fm-3m", "property": "magnetic ground state among collinear orders", "method": {"name": "r²SCAN", "program": "dft", "known_error": "On metals of V to Ni other than oxides and halides in our tests, it told rightly whether a magnet has a net moment or is an antiferromagnet in 82 of 96, made strong magnets' net moments 14% too large on average, and gave moments to 13 of 22 that have no magnetic order. Its competing phases and elements may have used any of our builds. Put on one zero, their energies agreed within 0.13 meV per atom in nine of ten, but about one magnetic run in fifty ended in another state."}, "notes": ["The moments are spins alone, and a site's is that within a sphere whose radius is about 0.4 of its atom's shortest bond.", "The values with spin–orbit coupling rest on a further run, with no atom moved and the spins started along c. All the others leave it out.", "The polarisation is averaged over about 0.1 eV.", "Moments that are too large can reverse the polarisation's sign, as they do in iron.", "r²SCAN puts the magnetic metals Cr, Fe and Co too low in energy beside many of their compounds, so one that has been made can seem unstable, most of all where that element is among its competing phases.", "In our tests r²SCAN made most magnetic metals' net moments too large, a few by over half. A weak moment can be several times too large, and even a large one may not be real."], "caution": "Some of these results are doubtful; see the notes after them.", "values": {"magnetic_order": "ferromagnetic", "kind_of_order_is_decided_in_this_method": true, "net_moment_μB_per_formula_unit": 1.94, "magnetisation_T": 0.35, "site_moments_μB": {"Hf": -0.2, "Zr": -0.2, "Co": 1.46}, "spin_polarisation_at_fermi_level_percent": 56, "with_spin_orbit": {"sizes_of_spin_moments_μB": {"Hf": 0.2, "Zr": 0.2, "Co": 1.46}, "net_spin_moment_μB_per_formula_unit": 1.96}, "without_it_on_the_same_k_points": {"sizes_of_spin_moments_μB": {"Hf": 0.2, "Zr": 0.2, "Co": 1.47}, "net_spin_moment_μB_per_formula_unit": 1.97}, "list_of_orders": [{"order": "parallel spins", "energy_meV_per_magnetic_atom": 0}, {"order": "spins opposed in 1/6 of the Co–Co pairs at 3.19 Å", "energy_meV_per_magnetic_atom": 32}, {"order": "spins opposed in 1/3 of the Co–Co pairs at 3.19 Å", "energy_meV_per_magnetic_atom": 93}, {"order": "spins opposed in half of the Co–Co pairs at 3.19 Å", "energy_meV_per_magnetic_atom": 125}, {"order": "spins opposed in all of the Co–Co pairs at 3.19 Å", "energy_meV_per_magnetic_atom": 154}]}, "structure": {"cell": {"a": 6.378}, "sites": [["Hf", "4a", 0, 0, 0], ["Zr", "4b", 0.5, 0.5, 0.5], ["Co", "8c", 0.25, 0.25, 0.25]], "relaxed_in": "r²SCAN", "starting_structure": "a calculated one from the Materials Project"}, "ground_state": {"method": "r²SCAN", "program": "dft", "energy_above_hull_meV_per_atom": 3}, "notes_on_the_results": {"notes": ["By their coarse meshes of k-points, the list's energies can be several meV off.", "This is the lowest state found from eight collinear starts. The list's distances and energies, per Co, are from rougher runs with fewer k-points, on the structure relaxed from parallel spins. With the two compared states relaxed and with the full k-points, the best other state lies 26 meV per Co higher. The best other state turns over less often than the simplest orders do, as with two layers up and two down, or unevenly, as with one spin in four. Against parallel spins, the lowest of the simplest lies at +91 meV per Co with the full k-points. The list leaves out further states, from +126 up."]}}